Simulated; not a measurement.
{"formula": "K3Sc2HfTe6", "space_group": "C2/m", "property": "Bader charges", "method": {"name": "r²SCAN+rVV10, with Bader's analysis of the density", "program": "our DFT code", "known_error": "In our tests on over 100 crystals, our DFT code's and VASP's mean charges of an element differed by 0.01 e in the median, and by about 0.3 e at most, in perchlorates, where our DFT code's match a calculation with all the electrons."}, "notes": ["A Bader charge is not an oxidation state: in a salt it's usually smaller, and in an alloy it also counts how the atoms share the space.", "Our own script averages the atoms' charges, and gives any maximum of the density on a bond between two like atoms of a non-metal or metalloid to those atoms.", "Electrons between the atoms, as in an electride, count as an atom's unless the density has a maximum there.", "The values leave out spin–orbit coupling."], "structure": {"cell": {"a": 7.321, "b": 12.682, "c": 8.481, "beta": 106.73}, "sites": [["K", "2a", 0, 0, 0], ["K", "4g", 0, 0.3317, 0], ["Sc", "4h", 0, 0.1664, 0.5], ["Hf", "2d", 0, 0.5, 0.5], ["Te", "4i", 0.2383, 0, 0.703], ["Te", "8j", 0.2322, 0.3352, 0.7023]], "relaxed_in": "r²SCAN+rVV10", "starting_structure": "a calculated one from the Alexandria database"}, "values": {"mean_charges_e": {"K": 0.77, "Sc": 1.67, "Hf": 1.83, "Te": -1.25}, "mean_basin_volumes_Å3": {"K": 21.8, "Sc": 12.2, "Hf": 15.7, "Te": 45.3}}, "ground_state": {"method": "r²SCAN+rVV10", "program": "our DFT code", "energy_above_hull_meV_per_atom": 16, "magnetic_order": "none"}, "notes_on_the_results": {"notes": ["The remaining notes are on the crystal's structure and ground state.", "The ground state's Fermi level lies about 0.3 eV above a gap of about 1.0 eV, with 1 electron between them for every 12 atoms."]}, "run_times": {"this_property": ["Our DFT code, r²SCAN+rVV10 single point with Bader charges (12 atoms, 240 k-points): 54 s on 16 vCPUs (Intel Xeon)."]}}